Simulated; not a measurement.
{"formula": "Ga3Am(BO3)4", "space_group": "C2", "property": "magnetic ground state among collinear orders", "method": {"name": "r²SCAN", "program": "dft", "known_error": "On compounds of Ce, Yb and the actinides in our tests, it told rightly whether a magnet has a net moment or is an antiferromagnet in 29 of 41, and gave moments to 30 of 43 that have no magnetic order."}, "notes": ["The moments are spins alone, and a site's is that within a sphere whose radius is about 0.4 of its atom's shortest bond.", "The values with spin–orbit coupling rest on a further run, with no atom moved and the spins started along c. All the others leave it out.", "Nearly all the compounds of Am from which the hull is built are copies of like elements' compounds, so a missing competing phase is likelier than usual.", "A partly filled 5f shell has several states in r²SCAN, and a calculation can end in one that is up to 0.1 eV per atom above the lowest, with another gap and another ranking of the magnetic orders. An order of the 5f electrons can distort a crystal far more here than it really does: in our tests it strained a cubic one by 3.5%. In our tests against measurement, r²SCAN bound trivalent americium too weakly, by about 0.8 eV for each Am atom, and tetravalent by 0.4. So it can make americium divalent where it really isn't.", "The moments on americium are the spins alone, without the orbital moment. In trivalent americium, the usual kind, the orbital moment cancels the spin, so americium may really have no moment.", "r²SCAN puts the filled 5f levels of americium too high and the empty ones too low, so the real gap may be much wider than r²SCAN's, as it was by 1.5 to 2 eV in our tests of three dioxides.", "With spin–orbit coupling a gap in r²SCAN is usually too narrow, so it needn't be nearer the real one than the gap without."], "caution": "Some of these results are doubtful; see the notes after them.", "structure": {"cell": {"a": 7.517, "b": 9.355, "c": 6.083, "beta": 113.99}, "sites": [["Ga", "2a", 0, 0, 0], ["Ga", "4c", 0.219, 0.6647, 0.5391], ["Am", "2a", 0, 0.418, 0], ["B", "2b", 0, 0.3872, 0.5], ["B", "2b", 0, 0.9459, 0.5], ["B", "4c", 0.2188, 0.7188, 0.0546], ["O", "2b", 0, 0.5348, 0.5], ["O", "2b", 0, 0.7981, 0.5], ["O", "4c", 0.0724, 0.0186, 0.3557], ["O", "4c", 0.1013, 0.32, 0.3893], ["O", "4c", 0.1699, 0.6351, 0.2049], ["O", "4c", 0.1967, 0.1585, 0.0885], ["O", "4c", 0.2038, 0.8652, 0.0419]], "relaxed_in": "r²SCAN", "starting_structure": "a guess, made by putting other elements into another crystal's structure, with its cell estimated from like compounds, by learned potentials and a fit to DFT's volumes"}, "values": {"magnetic_order": "ferromagnetic", "kind_of_order_is_decided_in_this_method": false, "net_moment_μB_per_formula_unit": 6.0, "magnetisation_T": 0.36, "site_moments_μB": {"Am": 5.46}, "with_spin_orbit": {"sizes_of_spin_moments_μB": {"Am": 5.28}, "net_spin_moment_μB_per_formula_unit": 5.83}, "without_it_on_the_same_k_points": {"sizes_of_spin_moments_μB": {"Am": 5.46}, "net_spin_moment_μB_per_formula_unit": 6.0}, "list_of_orders_from_another_structure_or_filling": [{"order": "parallel spins", "energy_meV_per_magnetic_atom": 0}, {"order": "spins opposed in none of the Am–Am pairs at 6.00 Å and all at 6.08 Å", "energy_meV_per_magnetic_atom": 0.5}, {"order": "spins opposed in half of the Am–Am pairs at 6.00 Å and none at 6.08 Å", "energy_meV_per_magnetic_atom": 0.9}, {"order": "spins opposed in all of the Am–Am pairs at 6.00 Å and all at 6.08 Å", "energy_meV_per_magnetic_atom": 1.4}]}, "ground_state": {"method": "r²SCAN", "program": "dft", "energy_above_hull_meV_per_atom": 10}, "notes_on_the_results": {"notes": ["By their coarse meshes of k-points, the list's energies can be several meV off.", "The runs in the list of orders had another structure, spin state or filling of the orbitals than the ground state, so their energies don't measure the coupling of its spins.", "The crystal's relaxation began in space group R32 with 20 atoms in the primitive cell, and didn't keep that symmetry.", "The magnetic order is undecided, since the lowest states are too close to rank with confidence. One of them has opposed spins and no net moment, and the values are for another.", "This is the lowest state found from 12 collinear starts. The list's distances and energies, per Am, are from rougher runs with fewer k-points, on one structure close to the final one. With the two compared states relaxed and with the full k-points, the best other state (spins opposed in half of the pairs at 6.00 Å and none at 6.08 Å) lies 0.4 meV per Am higher. In the rougher runs, an opposed order at +0.9 meV per Am has a gap in r²SCAN that is 0.06 eV wider than parallel spins'. The list leaves out further states, from +1.4 up.", "The starting structure's symmetry leaves electrons in a partly filled degenerate level, so strains that split it were tried too, and led to this state.", "Parallel spins gain 217 meV per Am on leaving the crystal's symmetry, under which the electrons share a degenerate level's orbitals equally. That comes from filling some of those orbitals rather than others, together with the distortion, and mostly from the filling if the atoms hardly move.", "Spin–orbit coupling, which the search of orders leaves out, splits an f shell's levels by itself, so the real crystal may gain nothing by distorting."]}}